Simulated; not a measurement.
{"series": "F between the atoms in different crystals, at a charge of +1, as a scatterer of heat", "what_changes": "the host, in order of its own conductivity", "about": "These values are gathered from the members' own records, and the series may have further members that aren't given here. A pair of members is compared in the methods that have both. The methods disagree on it if two put it in opposite orders, each by more than any stated margin, and it's otherwise too close to tell if one is within that margin. Signs are counted likewise. A percentage is null where the mean size is within the margin. Agreement between methods doesn't show that they're right.", "quantities": [{"quantity": "the thermal resistivity that 1e20 defects per cm³ add at 300 K, in m K/kW", "methods_and_checks": ["Each value is from VASP's force constants in that method, our T-matrix for one defect, and phono3py's Boltzmann equation, with our own sum over the three lowest branches. HSE06 and PBEsol take part of their force constants from r²SCAN, so the three aren't independent. Scattering by free carriers is left out, and for dopants that give them the measured added resistivity is typically four times r²SCAN's. For other impurities r²SCAN's is typically off by a factor of 1.6, either way. Both missed our pass mark of 1.5. Defects nearly always lower the conductivity, so the tally of signs says little here."], "members": [{"member": "Al2O3", "r²SCAN": 8.43, "HSE06": 8.68, "PBEsol": 8.54}, {"member": "GaAs", "note": "It's rough in r²SCAN, for a reason that its own record gives.", "r²SCAN": 17.5}, {"member": "ordered SiGe", "note": "It's rough in r²SCAN, for a reason that its own record gives.", "r²SCAN": 8.11}, {"member": "GaN", "note": "It's rough in r²SCAN, for a reason that its own record gives.", "r²SCAN": 5.27}, {"member": "4H-SiC", "note": "It's rough in every method, for a reason that its own record gives.", "r²SCAN": 1.86, "HSE06": 1.77, "PBEsol": 1.85}, {"member": "BP", "note": "It's rough in r²SCAN, for a reason that its own record gives.", "r²SCAN": 2.15}, {"member": "3C-SiC", "note": "It's rough in every method, for a reason that its own record gives.", "r²SCAN": 1.48, "HSE06": 1.54, "PBEsol": 1.64}, {"member": "cubic BN", "r²SCAN": 1.08, "HSE06": 0.955, "PBEsol": 1.03}, {"member": "BAs", "note": "It's rough in r²SCAN, for a reason that its own record gives.", "r²SCAN": 5.15}, {"member": "diamond", "note": "It's rough in every method, for a reason that its own record gives.", "r²SCAN": 0.747, "HSE06": 0.646, "PBEsol": 0.728}], "agreement": {"all methods": {"on_each_member's_sign": {"agree": 5, "disagree": 0}, "on_each_pair's_order": {"agree": 10, "disagree": 0}}, "HSE06 against r²SCAN": {"on_each_member's_sign": {"agree": 5, "disagree": 0}, "on_each_pair's_order": {"agree": 10, "disagree": 0}, "mean_difference": -0.0012, "mean_absolute_difference_as_percent_of_the_mean_size": 4.6, "mean_absolute_difference_in_changes_between_members_as_percent_of_their_mean_size": 5.6}, "PBEsol against r²SCAN": {"on_each_member's_sign": {"agree": 5, "disagree": 0}, "on_each_pair's_order": {"agree": 10, "disagree": 0}, "mean_difference": 0.0382, "mean_absolute_difference_as_percent_of_the_mean_size": 2.6, "mean_absolute_difference_in_changes_between_members_as_percent_of_their_mean_size": 3.4}}}, {"quantity": "the fall in the conductivity, as a mean over directions, at 300 K with 1e20 defects per cm³, in per cent", "methods_and_checks": ["Each value is from VASP's force constants in that method, our T-matrix for one defect, and phono3py's Boltzmann equation, with our own sum over the three lowest branches. HSE06 and PBEsol take part of their force constants from r²SCAN, so the three aren't independent. Scattering by free carriers is left out, and for dopants that give them the measured added resistivity is typically four times r²SCAN's. For other impurities r²SCAN's is typically off by a factor of 1.6, either way. Both missed our pass mark of 1.5. Defects nearly always lower the conductivity, so the tally of signs says little here."], "members": [{"member": "Al2O3", "r²SCAN": 24.7, "HSE06": 24.1, "PBEsol": 23.5}, {"member": "GaAs", "note": "It's rough in r²SCAN, for a reason that its own record gives.", "r²SCAN": 43.1}, {"member": "ordered SiGe", "note": "It's rough in r²SCAN, for a reason that its own record gives.", "r²SCAN": 50.9}, {"member": "GaN", "note": "It's rough in r²SCAN, for a reason that its own record gives.", "r²SCAN": 55.5}, {"member": "4H-SiC", "note": "It's rough in every method, for a reason that its own record gives.", "r²SCAN": 43.4, "HSE06": 44.6, "PBEsol": 43.4}, {"member": "BP", "note": "It's rough in r²SCAN, for a reason that its own record gives.", "r²SCAN": 49.3}, {"member": "3C-SiC", "note": "It's rough in every method, for a reason that its own record gives.", "r²SCAN": 41.4, "HSE06": 44.4, "PBEsol": 43.2}, {"member": "cubic BN", "r²SCAN": 46.1, "HSE06": 45.6, "PBEsol": 46.5}, {"member": "BAs", "note": "It's rough in r²SCAN, for a reason that its own record gives.", "r²SCAN": 88.2}, {"member": "diamond", "note": "It's rough in every method, for a reason that its own record gives.", "r²SCAN": 62.7, "HSE06": 61.9, "PBEsol": 61.8}], "agreement": {"margin": 1.0, "all methods": {"on_each_member's_sign": {"agree": 5, "disagree": 0}, "on_each_pair's_order": {"agree": 8, "disagree": 0, "too_close_to_tell": 2}}, "HSE06 against r²SCAN": {"on_each_member's_sign": {"agree": 5, "disagree": 0}, "on_each_pair's_order": {"agree": 8, "disagree": 0, "too_close_to_tell": 2}, "mean_difference": 0.46, "mean_absolute_difference_as_percent_of_the_mean_size": 2.8, "mean_absolute_difference_in_changes_between_members_as_percent_of_their_mean_size": 11.6}, "PBEsol against r²SCAN": {"on_each_member's_sign": {"agree": 5, "disagree": 0}, "on_each_pair's_order": {"agree": 9, "disagree": 0, "too_close_to_tell": 1}, "mean_difference": 0.02, "mean_absolute_difference_as_percent_of_the_mean_size": 2.0, "mean_absolute_difference_in_changes_between_members_as_percent_of_their_mean_size": 9.0}}}]}